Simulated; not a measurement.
{"material": "amorphous SiO₂/largely crystalline HfO₂ with an oxide layer of 50% Be and 50% P, at 3.6×10¹⁴ cations/cm²", "family": "thinner and thicker dipole layers between amorphous silica and largely crystalline hafnia", "design": {"dopant": "P", "codopant": "Be", "share": 50, "cations": 4}, "added_cations_1e14_per_cm2": {"Be": 1.81, "P": 1.81}, "method": "Learned potentials made this structure. NEP89 quenched the two films, and PET-MAD relaxed them, and then, with every mass set to 25 u, melted the middle of the stack at 5000 K, held it at 3200 K for 4.5 ps, cooled it to 1400 K in 9 ps and then to 100 K, and relaxed it. r²SCAN at 500 eV (PAW, Γ point, dipole correction) then relaxed it for up to 12 steps, towards 0.12 eV/Å. Atoms tagged 0 stayed where the potentials put them, and those tagged 2 moved as one body. The undoped stacks' and crystalline oxides' values were calculated beforehand in the DFT code, with the same PAW files. A threshold shift is the vacuum step of a blank, which is the same stack with a layer of HfO₂, less this stack's. In trials with P alone, at eight cations a cell, no chain of bonds joined the silica to the hafnia in 3 of 16 cells. The shift of such a cell is that of two separate faces with the oxide between them, and not of a bonded gate stack. The blank's layer has as many cations as this one. What HSE06 adds to the blank is taken from a blank with eight. No cell was tested for whether bonds still join the silica to the hafnia.", "check_against_measurements": "At this dose the method failed its check. With La, Al and Y, mean shifts from the blank were 0.165 V off, where predicting no shift gives 0.166, though the three came out in the measured order. From the stack with no layer, which wasn't the check's zero, they were 0.05 V off. The measured values were interpolated or scaled from other doses, and the other elements and quantities are unchecked at this one. No measured shift was compared for Be. No measured shift was compared for P.", "limits": "There is no silicon channel, gate metal or fixed charge, and the layer was put at the interface by hand. The potentials have no explicit long-range electrostatics. PET-MAD's energies favour large dipoles more than r²SCAN's do, so it probably exaggerates differences between layers. The slab's free faces can set its gap. The melt's height is fixed by an assumed volume for each oxide, which the added thickness mostly repeats.", "note": "This is one small glass. Its step scatters from glass to glass by 0.6 to 1.2 V, depending on the layer, so only the mean of many is a prediction. A state's shares are as the DFT code divides it among the atoms, and another division would give other shares.", "zero_of_the_shifts": "The blank only adds HfO₂ to HfO₂, which should shift nothing, yet its vacuum step lies 0.21 ± 0.05 V from that of the stack with no layer, for an unknown cause. So the zero of these shifts is unsure by about that much, and those from the blank were mostly more negative than the measured ones. This layer's mean shift is negative from the blank and positive from the stack with no layer, so the calculation doesn't show which way it moves a threshold.", "threshold_shift_of_all_cells_V": {"mean": -0.17, "standard_error": 0.089, "cells": 127, "mean_from_the_stack_with_no_layer": 0.041}, "r2SCAN": {"vacuum_step_hafnia_less_silica_eV": -0.276, "slab_gap_eV": 4.201, "highest_filled_state_shares": {"O": 0.94, "Si": 0.0, "Hf": 0.05, "P": 0.0, "Be": 0.0}, "lowest_empty_state_shares": {"O": 0.43, "Si": 0.01, "Hf": 0.56, "P": 0.0, "Be": 0.0}, "threshold_shift_V": -0.947, "largest_force_left_eV_per_angstrom": 0.104, "dopants": {"Be": {"effective_coordination_number": 3.27, "oxygen_bond_angstrom": 1.57, "share_of_its_oxygens_on_Si": 0.29, "share_of_its_oxygens_on_Hf": 0.86}, "P": {"effective_coordination_number": 3.97, "oxygen_bond_angstrom": 1.535, "share_of_its_oxygens_on_Si": 0.12, "share_of_its_oxygens_on_Hf": 0.88}}, "Si_O_Si_bridges": 44, "oxygens_on_one_Si": 7, "O_O_bonds": 0}, "structure_from_the_learned_potentials": {"cell_angstrom": [10.5, 10.5, 28.0], "elements": "O O Si O Si O Si O O O O Si O Si O O Si O O O O O O Si O O O O Si O O O Si Si Si O O Si O O Si O Si O O Si Si O O Si O Si Si O Si Si O O O O O O O O O O O Si O O Si Si Hf O O Hf O Hf Hf O O O O O O Hf O Hf O O O O O Hf Hf O Hf Hf O O Hf Hf O O Hf Hf Hf O O Hf O Hf O O O O O O Hf Hf O O O Hf O Hf O O O O O O O O O O O O Hf O O O Hf Hf O P O Be Be O P O O O O", "tags": "11100011000100101010111111001111011110100100110001010000101110011011010122222211221222221121222212211121121121211122221212121121112111112112112111111111111", "positions_angstrom": [[7.006, 2.726, 10.548], [3.393, 5.56, 9.979], [0.453, 6.207, 11.005], [10.055, 2.446, 9.12], [4.059, 4.326, 6.17], [10.076, 6.903, 7.961], [3.25, 6.298, 11.408], [8.46, 2.142, 12.578], [9.13, 8.247, 6.083], [6.52, 6.773, 7.924], [8.006, 0.011, 6.015], [4.314, 8.97, 10.594], [5.602, 4.932, 6.104], [1.937, 6.441, 5.862], [1.051, 7.307, 9.915], [5.473, 0.71, 6.752], [6.051, 5.388, 12.008], [7.048, 4.171, 8.156], [7.022, 6.615, 12.519], [9.766, 10.467, 7.868], [9.06, 0.605, 10.469], [5.567, 8.149, 10.03], [3.618, 9.571, 9.251], [2.544, 0.242, 9.115], [4.769, 3.329, 9.502], [9.663, 6.806, 11.774], [3.003, 5.303, 5.324], [2.064, 6.485, 7.487], [9.671, 1.297, 11.845], [4.79, 6.899, 14.978], [2.088, 3.296, 9.636], [4.488, 5.728, 12.324], [3.913, 1.186, 6.596], [8.214, 7.563, 11.698], [6.318, 3.822, 9.583], [4.575, 10.109, 14.221], [1.756, 5.99, 11.976], [9.46, 9.825, 6.378], [6.323, 5.226, 10.425], [7.665, 1.368, 8.209], [1.809, 9.397, 6.119], [7.984, 7.708, 10.07], [6.841, 5.403, 7.101], [6.835, 9.361, 8.128], [8.075, 8.879, 12.57], [0.54, 3.206, 10.157], [6.793, 7.977, 8.983], [0.389, 10.054, 5.594], [3.007, 0.001, 5.886], [4.605, 0.593, 12.946], [3.948, 2.685, 5.877], [3.392, 4.146, 9.203], [1.074, 7.456, 8.322], [0.328, 6.162, 5.557], [9.141, 1.09, 8.884], [9.542, 6.713, 6.435], [3.372, 1.656, 12.994], [3.537, 4.511, 7.65], [4.568, 10.214, 11.566], [5.982, 1.447, 12.782], [0.079, 4.776, 10.33], [3.166, 1.264, 8.042], [1.465, 8.93, 7.682], [0.325, 2.416, 11.562], [3.385, 7.888, 11.306], [2.218, 7.992, 5.357], [10.032, 0.194, 13.016], [6.965, 2.561, 12.182], [8.254, 5.712, 6.321], [1.344, 0.459, 10.008], [6.946, 0.243, 7.258], [2.648, 2.573, 14.142], [9.889, 8.816, 22.239], [2.885, 2.318, 20.67], [8.134, 4.722, 22.666], [8.137, 0.908, 21.151], [9.883, 2.32, 20.667], [4.636, 0.908, 21.154], [6.751, 7.043, 15.027], [8.08, 1.066, 18.94], [2.885, 7.566, 20.654], [1.137, 9.96, 22.671], [8.787, 8.884, 18.027], [8.14, 9.964, 22.672], [9.887, 5.039, 20.851], [6.388, 8.817, 22.243], [6.386, 10.293, 20.862], [1.138, 6.154, 21.134], [7.059, 5.953, 16.661], [6.729, 8.522, 16.237], [4.634, 9.964, 22.676], [2.061, 10.296, 16.081], [9.892, 7.566, 20.651], [2.887, 3.572, 22.252], [6.386, 3.575, 22.247], [8.135, 2.278, 22.623], [2.731, 5.946, 14.832], [9.885, 3.572, 22.249], [9.888, 10.293, 20.855], [0.135, 8.589, 15.309], [7.848, 10.212, 16.912], [6.553, 7.476, 18.34], [4.638, 2.276, 22.627], [4.91, 3.352, 17.517], [3.508, 8.837, 15.348], [1.137, 0.907, 21.149], [9.824, 2.119, 18.471], [0.955, 1.055, 19.039], [1.137, 7.518, 22.61], [10.327, 7.924, 18.655], [1.137, 4.716, 22.667], [2.915, 7.476, 18.434], [6.504, 4.03, 12.776], [6.167, 0.83, 17.03], [6.387, 5.04, 20.846], [8.14, 7.524, 22.605], [6.382, 2.319, 20.667], [2.889, 5.036, 20.853], [6.247, 2.191, 18.496], [8.137, 6.157, 21.132], [1.475, 9.023, 18.539], [4.638, 4.721, 22.668], [8.247, 6.362, 19.013], [2.886, 8.815, 22.242], [6.372, 9.352, 18.544], [0.211, 0.261, 15.134], [1.132, 2.273, 22.624], [4.764, 6.682, 18.851], [8.561, 10.228, 14.984], [3.947, 9.296, 17.573], [6.389, 7.569, 20.653], [4.532, 0.864, 18.971], [1.23, 6.432, 19.018], [2.59, 4.153, 13.858], [2.608, 2.352, 17.528], [8.83, 6.902, 14.704], [4.64, 7.523, 22.605], [2.666, 7.214, 16.529], [8.709, 5.075, 17.559], [2.887, 10.291, 20.858], [10.25, 3.857, 17.694], [7.725, 3.492, 18.157], [4.637, 6.155, 21.132], [2.549, 0.361, 18.009], [0.68, 6.105, 14.856], [3.578, 3.25, 16.758], [2.596, 7.826, 14.03], [5.217, 10.204, 18.044], [8.701, 9.879, 13.493], [3.055, 4.646, 16.501], [10.19, 7.137, 15.369], [9.758, 0.927, 16.808], [3.79, 2.492, 15.4], [1.239, 1.877, 14.564], [9.977, 6.749, 16.901]]}, "structure_after_r2SCAN": {"cell_angstrom": [10.5, 10.5, 28.0], "elements": "O O Si O Si O Si O O O O Si O Si O O Si O O O O O O Si O O O O Si O O O Si Si Si O O Si O O Si O Si O O Si Si O O Si O Si Si O Si Si O O O O O O O O O O O Si O O Si Si Hf O O Hf O Hf Hf O O O O O O Hf O Hf O O O O O Hf Hf O Hf Hf O O Hf Hf O O Hf Hf Hf O O Hf O Hf O O O O O O Hf Hf O O O Hf O Hf O O O O O O O O O O O O Hf O O O Hf Hf O P O Be Be O P O O O O", "tags": "11100011000100101010111111001111011110100100110001010000101110011011010122222211221222221121222212211121121121211122221212121121112111112112112111111111111", "positions_angstrom": [[7.096, 2.738, 10.524], [3.479, 5.554, 9.979], [0.519, 6.173, 10.965], [10.055, 2.446, 9.12], [4.059, 4.326, 6.17], [10.076, 6.903, 7.961], [3.305, 6.314, 11.399], [8.609, 2.176, 12.551], [9.13, 8.247, 6.083], [6.52, 6.773, 7.924], [8.006, 0.011, 6.015], [4.354, 8.934, 10.527], [5.602, 4.932, 6.104], [1.937, 6.441, 5.862], [1.092, 7.301, 9.903], [5.473, 0.71, 6.752], [6.116, 5.38, 12.0], [7.048, 4.171, 8.156], [7.146, 6.572, 12.481], [9.766, 10.467, 7.868], [9.09, 0.599, 10.458], [5.549, 8.028, 9.99], [3.657, 9.554, 9.195], [2.571, 0.214, 9.103], [4.807, 3.303, 9.493], [9.724, 6.77, 11.705], [3.003, 5.303, 5.324], [2.064, 6.485, 7.487], [9.784, 1.286, 11.8], [5.169, 6.811, 14.889], [2.123, 3.297, 9.594], [4.56, 5.762, 12.324], [3.913, 1.186, 6.596], [8.3, 7.542, 11.649], [6.35, 3.814, 9.584], [4.852, 9.98, 14.056], [1.816, 5.936, 11.923], [9.46, 9.825, 6.378], [6.348, 5.217, 10.417], [7.665, 1.368, 8.209], [1.809, 9.397, 6.119], [8.009, 7.738, 10.044], [6.841, 5.403, 7.101], [6.835, 9.361, 8.128], [8.205, 8.83, 12.56], [0.583, 3.202, 10.118], [6.793, 7.977, 8.983], [0.389, 10.054, 5.594], [3.007, 0.001, 5.886], [4.831, 0.502, 12.824], [3.948, 2.685, 5.877], [3.438, 4.143, 9.206], [1.074, 7.456, 8.322], [0.328, 6.162, 5.557], [9.141, 1.09, 8.884], [9.542, 6.713, 6.435], [3.563, 1.512, 12.822], [3.537, 4.511, 7.65], [4.785, 10.172, 11.424], [6.176, 1.398, 12.723], [0.113, 4.764, 10.272], [3.166, 1.264, 8.042], [1.465, 8.93, 7.682], [0.431, 2.408, 11.518], [3.378, 7.905, 11.246], [2.218, 7.992, 5.357], [10.215, 0.15, 12.887], [7.103, 2.561, 12.154], [8.254, 5.712, 6.321], [1.382, 0.415, 10.012], [6.946, 0.243, 7.258], [2.922, 2.445, 13.998], [10.366, 8.61, 22.036], [3.362, 2.113, 20.468], [8.611, 4.517, 22.463], [8.614, 0.702, 20.948], [10.36, 2.115, 20.465], [5.113, 0.702, 20.951], [7.136, 6.891, 14.886], [8.528, 0.857, 18.738], [3.362, 7.36, 20.451], [1.614, 9.754, 22.468], [9.166, 8.615, 17.942], [8.617, 9.759, 22.469], [10.364, 4.833, 20.648], [6.864, 8.611, 22.04], [6.862, 10.087, 20.659], [1.616, 5.948, 20.931], [7.486, 5.759, 16.477], [7.181, 8.343, 16.103], [5.11, 9.758, 22.474], [2.434, 10.131, 15.91], [10.369, 7.361, 20.448], [3.364, 3.366, 22.049], [6.863, 3.369, 22.044], [8.612, 2.073, 22.42], [3.1, 5.778, 14.685], [10.362, 3.367, 22.047], [10.365, 10.087, 20.653], [0.529, 8.426, 15.085], [8.293, 10.028, 16.859], [7.05, 7.304, 18.167], [5.115, 2.071, 22.424], [5.386, 3.159, 17.25], [3.87, 8.654, 15.189], [1.614, 0.702, 20.947], [10.272, 1.97, 18.295], [1.408, 0.891, 18.842], [1.614, 7.312, 22.407], [10.799, 7.713, 18.462], [1.614, 4.511, 22.465], [3.385, 7.301, 18.248], [6.579, 4.014, 12.754], [6.605, 0.645, 16.839], [6.864, 4.834, 20.643], [8.617, 7.318, 22.402], [6.859, 2.113, 20.464], [3.366, 4.831, 20.651], [6.683, 2.003, 18.294], [8.614, 5.951, 20.929], [1.922, 8.845, 18.374], [5.115, 4.515, 22.465], [8.734, 6.11, 18.814], [3.364, 8.609, 22.039], [6.78, 9.178, 18.362], [0.566, 0.096, 14.992], [1.61, 2.068, 22.421], [5.238, 6.518, 18.638], [8.948, 10.07, 14.916], [4.379, 9.122, 17.352], [6.866, 7.364, 20.45], [4.988, 0.679, 18.771], [1.7, 6.245, 18.816], [2.878, 4.011, 13.683], [3.079, 2.177, 17.341], [9.209, 6.765, 14.508], [5.117, 7.317, 22.402], [2.995, 7.047, 16.362], [9.14, 4.866, 17.329], [3.364, 10.085, 20.655], [10.704, 3.674, 17.45], [8.201, 3.274, 17.97], [5.114, 5.95, 20.93], [2.98, 0.189, 17.818], [1.048, 5.932, 14.659], [4.022, 3.079, 16.55], [2.976, 7.63, 13.852], [5.653, 10.037, 17.817], [8.966, 9.791, 13.425], [3.505, 4.485, 16.331], [10.575, 6.977, 15.166], [10.208, 0.723, 16.692], [4.15, 2.348, 15.167], [1.527, 1.762, 14.463], [10.382, 6.589, 16.694]]}, "run_times": ["melt and quench of 2 cells with the learned potential PET-MAD, 64 runs (155 atoms): 3,953 to 5,178 s each on 4 vCPUs (AMD EPYC).", "r²SCAN relaxation, 128 runs (155 atoms): 99 to 904 s each on 16 vCPUs (AMD EPYC, Intel Xeon).", "HSE06 single point, 3 runs (155 atoms): 358 to 512 s each on 16 vCPUs (AMD EPYC)."]}